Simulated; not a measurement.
{"formula": "Na2Li3FeO4", "space_group": "Pnnm", "property": "altermagnetism and spin splitting", "method": {"name": "r²SCAN+U (U = 2.5 eV on Fe)", "program": "dft", "known_error": "Its classing of a given order agreed with a second analysis for all 137 antiferromagnets in our tests, so it is as sure as the calculated order and structure."}, "notes": ["These values belong to the calculated collinear order, which may well not be the real one, and another order would have others.", "The remaining notes are on the crystal's structure and ground state.", "In our tests on oxides, the gap in r²SCAN with a U missed measured ones by 0.5 eV on average, and was about as often too wide as too narrow.", "r²SCAN+U can choose the wrong magnetic order, or give one to a crystal that really has none."], "values": {"is_altermagnet": false, "largest_spin_moment_within_a_sphere_μB": 3.7, "best_other_order_less_best_altermagnet_meV_per_magnetic_atom": -2.3}, "structure": {"cell": {"a": 7.901, "b": 8.243, "c": 6.555}, "sites": [["Na", "4e", 0, 0, 0.2395], ["Na", "4g", 0.2572, 0.2492, 0], ["Li", "4g", 0.2673, 0.9144, 0], ["Li", "8h", 0.0136, 0.3521, 0.2574], ["Fe", "4g", 0.2262, 0.6217, 0], ["O", "4g", 0.0477, 0.7771, 0], ["O", "4g", 0.4409, 0.7247, 0], ["O", "8h", 0.1962, 0.5093, 0.2458]], "relaxed_in": "r²SCAN+U (U = 2.5 eV on Fe)", "starting_structure": "a calculated one from the Materials Project"}, "ground_state": {"method": "r²SCAN+U", "program": "dft", "energy_above_hull_meV_per_atom": 0, "magnetic_order": "antiferromagnetic"}, "notes_on_the_results": {"notes": ["In the calculated order, spins are opposed in all of the Fe–Fe pairs at 4.10 Å and in all at 4.77 Å. The real crystal's pattern can be another.", "It isn't an altermagnet, since an inversion takes one spin's atoms to the other's, which makes the two spins' bands the same at every k-point. Of the orders that were searched, the best altermagnet lies 2.3 meV per Fe higher. That compares the best order of each sort on the structure and k-points of the search's rougher runs, and so leaves out what each gains by relaxing."]}}